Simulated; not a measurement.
{"formula": "CsKPbBr4", "space_group": "I4mm", "property": "refractive index and optical absorption", "method": {"name": "r²SCAN+rVV10 by independent particles, moved to HSE06's gap, without excitons, local fields, phonons or spin–orbit coupling", "program": "dft", "known_error": "In our tests on 54 crystals with direct gaps over 1.2 eV, it missed the refractive index measured below the gap by 3% on average, while Abbe numbers were about a quarter too high, and absorption near the edge was often only half the measured."}, "notes": ["If p, d or f levels of Pb form a band edge, spin–orbit coupling mixes them, which can shrink the spread between polarisations.", "The onsets share the error of HSE06's gap. In our tests on ten halides of Tl or Pb, HSE06 without spin–orbit coupling missed the measured gap by 0.3 eV on average, either way.", "If this is a halide perovskite, its gap with the coupling is far too narrow: in our tests by 0.5 eV with germanium, and in static cubic cells by 1.1 to 2.1 with tin and 1.5 with lead.", "Coordinates of k are in the reciprocal axes of the conventional cell.", "The remaining notes are on the crystal's structure and ground state.", "Without spin–orbit coupling, the gap in r²SCAN+rVV10 of a halide of Tl or Pb is typically about 10% too narrow.", "With spin–orbit coupling a gap in r²SCAN+rVV10 is usually too narrow, so it needn't be nearer the real one than the gap without."], "caution": "Some of these results are doubtful; see the notes after them.", "values": {"refractive_index_at_long_wavelengths": 1.88, "electronic_permittivity": 3.54, "refractive_index_at_589_nm": 1.99, "refractive_index_at_589_nm_by_polarisation": {"across c": 2.03, "along c": 1.91}, "birefringence_at_long_wavelengths": 0.059, "birefringence_at_589_nm": 0.119, "abbe_number": 8.5, "onset_of_direct_absorption_at_1_per_μm_eV": 2.87, "onset_above_band_gap_eV": 0.0, "onset_of_direct_absorption_at_10_per_μm_eV": 3.37, "direct_absorption_at_589_nm_per_μm": 0, "efficiency_of_an_ideal_solar_cell_0.5_μm_thick_by_direct_absorption_percent": 6.1}, "structure": {"cell": {"a": 5.82, "c": 17.342}, "sites": [["Cs", "2a", 0, 0, 0], ["K", "2a", 0, 0, 0.2733], ["Pb", "2a", 0, 0, 0.6347], ["Br", "2a", 0, 0, 0.4593], ["Br", "2a", 0, 0, 0.803], ["Br", "4b", 0, 0.5, 0.1462]], "relaxed_in": "r²SCAN+rVV10", "starting_structure": "a calculated one from the Alexandria database"}, "ground_state": {"method": "r²SCAN+rVV10", "program": "dft", "energy_above_hull_meV_per_atom": 86, "magnetic_order": "none"}, "notes_on_the_results": {"notes": ["Every transition is moved up by 0.31 eV, which makes the least direct gap 2.87 eV, as in HSE06. That is also its band gap.", "The transition across r²SCAN+rVV10's least direct gap, at the zone-boundary point k = (0.5, 0.5, 0), is allowed: its Kane energy 2|p|²/m is 3.69 eV, as a mean over polarisations (5.5 across c and 0.00 along c). Another strong transition lies only 0.09 eV higher, and isn't counted.", "Some polarisation reaches 1 per μm at 2.87 eV, and at 4.00 eV all of them do, a spread of 1.13 eV. By axis, it is first reached at 2.87 eV across c and 4.00 eV along c.", "Up to 10 eV, the mean ε₂, smoothed by 0.1 eV, has peaks of 2.2 at 4.1 eV, 5.1 at 5.3 eV and 2.9 at 8.4 eV.", "Sunlight (AM1.5G) offers 2.6 mA/cm² above the band gap of 2.87 eV, of which a film 500 nm thick on a mirror, with no reflection at its front, absorbs 2.6. With only the radiative loss of a perfect absorber with that gap, a film's efficiency would be 6.1%.", "Spin–orbit coupling, which is left out, narrows the least direct gap by 0.89 eV, and may move the onsets by as much. The absorption at 589 nm could then be much stronger. The Abbe number would be lower, with the edge so near to blue light. A solar cell's efficiency could be far from this one."]}, "run_times": {"this_property": ["HSE06 single point with band energies (7 atoms, 32 k-points, bands at 1 k-point): 13 s on 16 vCPUs (Intel Xeon).", "r²SCAN+rVV10 single point with independent-particle optics (7 atoms, 75 k-points, 80 bands, k·p interpolation between the k-points): 50 s on 4 vCPUs (Intel Xeon).", "r²SCAN+rVV10 single point with independent-particle optics (7 atoms, 75 k-points, 1 k-point for the optics, 20 empty bands): 41 s on 4 vCPUs (Intel Xeon).", "Together these used 9.5 vCPU-minutes."]}}